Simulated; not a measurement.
{"formula": "SrAmHfTiO6", "space_group": "F-43m", "property": "band gap", "method": {"name": "HSE06, without phonons or spin–orbit coupling", "program": "our DFT code", "known_error": "We have no test on such magnets, and in our tests on four magnetic dioxides of actinides HSE06 missed the measured gap by 0.3 eV on average."}, "notes": ["With americium this gap may depend on the code: in our one test, of its diiodide, VASP's was 0.4 eV narrower than our DFT code's.", "HSE06 with spin–orbit coupling isn't set up here for magnets.", "Spin–orbit coupling, which is left out, may change this gap.", "The remaining notes are on the crystal's structure and ground state.", "Nearly all the compounds of Am from which the hull is built are copies of like elements' compounds, so a missing competing phase is likelier than usual.", "A partly filled 5f shell has several states in r²SCAN, and a calculation can end in one that is up to 0.1 eV per atom above the lowest, with another gap and another ranking of the magnetic orders. In our tests against measurement, r²SCAN bound trivalent americium too weakly, by about 0.8 eV for each Am atom, and tetravalent by 0.4. So it can make americium divalent where it really isn't.", "The ground state's moments on americium are the spins alone, without the orbital moments that spin–orbit coupling brings. In trivalent americium, the usual kind, the orbital moment cancels the spin, so americium may really have no moment.", "r²SCAN puts the filled 5f levels of americium too high and the empty ones too low, which can close a gap, and then makes its magnetic order unreliable.", "r²SCAN+U can choose the wrong magnetic order, or give one to a crystal that really has none."], "caution": "The crystal's structure or ground state is in some doubt; see the notes after the results.", "values": {"band_gap_eV": 0.77, "gap_type": "direct", "valence_top_at": "Γ", "conduction_bottom_at": "Γ", "least_direct_gap_eV": 0.77, "band_gap_with_spin_orbit_eV": null, "sizes_of_the_largest_moments_within_atomic_spheres_μB": {"Am": 6.52}}, "structure": {"cell": {"a": 8.028}, "sites": [["Sr", "4a", 0, 0, 0], ["Am", "4b", 0.5, 0.5, 0.5], ["Hf", "4c", 0.25, 0.25, 0.25], ["Ti", "4d", 0.75, 0.75, 0.75], ["O", "24g", 0.506, 0.25, 0.25]], "relaxed_in": "r²SCAN+U (U = 1.4 eV on Ti)", "starting_structure": "a guess, made by putting other elements into another crystal's structure, with its cell estimated from like compounds, by learned potentials and a fit to DFT's volumes"}, "ground_state": {"method": "r²SCAN+U", "program": "our DFT code", "energy_above_hull_meV_per_atom": 54, "band_gap_eV": 0.0, "band_gap_with_spin_orbit_eV": 0.0, "magnetic_order": "ferromagnetic"}, "notes_on_the_results": {"notes": ["Both edges belong to the majority spin.", "The structure was relaxed as a metal's, since r²SCAN+U leaves it no gap.", "The remaining notes are on the crystal's structure and ground state.", "The crystal comes out as a metal with its U, which suits insulators: a U favours moments, and an order of charges or orbitals that would open a gap can be missed.", "Spin–orbit coupling takes the ground state's density of states at the Fermi level from 0.07 to 0.32 per eV per atom."]}, "run_times": {"this_property": ["Our DFT code, HSE06 single point with band energies, 2 runs (10 atoms, 5×5×5 k-mesh, spin-polarised): 67 s (bands at 2 k-points) and 2.4 min (bands at 5 k-points) on 16 vCPUs (Intel Xeon).", "Our DFT code, PBEsol+U single point (10 atoms, 3×3×3 k-mesh, spin-polarised): 10 s on 4 vCPUs (Intel Xeon).", "Our DFT code, HSE06 single point (10 atoms, 5×5×5 k-mesh, spin-polarised): 51 s on 16 vCPUs (Intel Xeon).", "Together these used 70 vCPU-minutes."]}}